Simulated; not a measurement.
{"property": "core-level binding energies and their shifts (XPS)", "surface": "bare C54-TiSi₂(001)", "species": "PH3 (phosphine), after a reaction on the surface. It is split into PH2 (bonded to the surface's Si and Ti) and H (bonded to the surface's Si and Ti). Within the adsorbate 1 P–H bond opened.", "structure_from": "r²SCAN+rVV10 in our DFT code relaxed it, after a search with a learned potential. That search was for the whole adsorbate and met this product on the way, so other products may lie lower, and the barrier to it wasn't calculated. In that functional it lies at -1.46 eV from the clean slab and the free adsorbate.", "series": ["Core levels of the products of the adsorption of the hydrides of Si, P, S and Cl on bare C54-TiSi₂(001), changing the element", "Core levels of the products of the adsorption of the hydrides of group 15 on bare C54-TiSi₂(001), changing the element", "Core levels of the products of the adsorption of the compounds MH3 on bare C54-TiSi₂(001), changing the central atom M", "Core levels of the products of the adsorption of PH3 on bare silicides and aluminides, changing the compound"], "slab": "The slab was cut from the bulk crystal, with 4 atomic layers. The lowest 2 are held at the bulk's places. Here its cell has 32 Ti, 64 Si, P and 3 H in all, on 1.57 nm², which makes 0.64 of the added species per nm². This four-layer slab takes a slight (2×1) distortion, which is calculated and not a measured one. The clean face is metastable, as a rearranged form of a slab of 96 atoms lies about 1.1 eV lower in r²SCAN+rVV10.", "definition": "A binding energy is the energy that takes one electron out of that atom's core shell, with the other electrons relaxed and the nuclei held, as in the main line of an X-ray photoelectron spectrum (XPS). It counts from the Fermi level. For a shift from a gas, the clean face's work function is added. A shift is this line less the other, so that a positive one is a higher binding energy. Its initial-state part is the change in the depth of the shell's Kohn–Sham level without a hole, and its final-state part is the rest, which is negative where the hole is better screened. Satellites, multiplets and vibrations are left out.", "method": "Plane-wave PAW DFT in VASP 6.6.1, in r²SCAN, RPBE and PBEsol, all on that one structure, with a cutoff of 450 eV, real-space projectors, Gaussian smearing of 0.15 eV, a Γ-centred 3×3 mesh, and the Coulomb kernel cut off across the vacuum. The PAW files are Ti_sv, Si_GW, P_GW and H. Each energy is the difference of two self-consistent total energies, with and without the hole (ΔSCF). The hole is spherical and has no spin, and the rest of the core is frozen. The runs have no spin. The electron goes to the Fermi level. Our own classical correction, for a charge and its mirror image with the calculated dipole, takes out the repulsion of the hole's periodic images. Charges are Bader's, from critic2, and count the hole's own. They're only a rough guide to a shift, since a hole makes its atom's basin swell, and the border between two atoms of one element moves easily. So a species' gain of Bader electrons overstates what the hole draws from the slab, most of all where its atom is bonded to the surface. A bond here is a distance within about 0.4 Å of the sum of two covalent radii.", "scale": "The calculation gives only differences, so each functional is made to match one measured line of each element, which no shift depends on: P 2p3/2 at 137.04 eV in PH3 gas (our estimate from the 136.87 eV of Perry et al., 1974, on a later calibration); Ti 2p3/2 at 453.8 eV from the Fermi level in titanium (as given by the X-Ray Data Booklet); Si 2p3/2 at 107.1 eV in SiH4 gas (our estimate from the 107.3 eV that Ozaki et al., 2016 give for Si 2p, which we take for the doublet's centre).", "known_errors": "Our lab check was on faces of metals, clean and with atoms or small molecules. r²SCAN missed 19 measured shifts of the substrate's own top atoms by 0.07 eV on average, or 20% of their mean size (RPBE by 0.06 eV and PBEsol by 0.06 eV), and by 0.1 at most, and had the right sign in 15 of the 15 of 0.2 eV or more. It missed 34 binding energies by 0.20 eV on average, or 0.05% (RPBE by 0.26 eV and PBEsol by 0.27 eV), and by 0.7 at most. In a change of those from one species or surface to another it missed by 0.29 eV, or 23% of the changes' mean size. That met our own marks. It had no case like this one, with such a species on this sort of substrate, so these values' errors may be larger. The scale of Ti is set in a metallic crystal, and carries over to other materials less well. On such scales r²SCAN's binding energies of gases were off from measurements by -0.1 to +0.1 eV for Sn, -1.2 to -0.3 eV for Ti, -1.1 to -0.3 eV for Cr, +0.3 to +0.4 eV for Fe and +0.2 to +0.9 eV for Co (at most 0.3%), and no other element was tested. A distance between such a line and another element's has that error too, and shifts between like compounds should be surer. On the molecules by which we chose the PAW files, r²SCAN's shifts differed on average from those of all-electron PySCF, whose whole core relaxes, by 0.25 eV for P (7%; 6 molecules; 0.10 eV in the final-state part alone), 0.09 eV for Ti (3%; 3 molecules; 0.10 eV in the final-state part alone) and 0.18 eV for Si (7%; 6 molecules; 0.11 eV in the final-state part alone). In tests on Al, Cu or Ru, a line moved by 0.02 eV on average and 0.07 at most with the holes twice as far apart, at the same coverage (6 holes, in PBEsol); by 0.01 eV on average and 0.02 at most with a finer k-mesh (6 holes, in PBEsol); by 0.04 eV on average and 0.14 at most with a cutoff of 600 eV and exact projectors (6 holes, in r²SCAN). At the top of a tall species the holes' distance moved one by 0.11 eV. No thicker slab of a metal was tested. No shift of a surface species from a free molecule was checked against measurements, and such a one also has the error of the face's vacuum level. The lines are for this coverage, and include the field of the species in the other cells. In three PBEsol tests outside metals, a quarter of the coverage moved a line by 0.14 to 0.37 eV, or 14 to 27% of the species' change to the vacuum level. A line also depends on its structure: bonds 0.02 Å shorter moved one molecule's Hf 4f by 0.22 eV.", "substrate": {"about": "Its own lines are of a hole in a supercell of 108 atoms of the bulk crystal, at the slab's calculated lattice. The scales' crystals have lattices of their own, so even a pure metal's line can differ a little from the one that sets its scale.", "binding_energy_eV": {"Ti 2p3/2": {"r²SCAN": 453.35, "RPBE": 453.39, "PBEsol": 453.36}, "Si 2p3/2": {"r²SCAN": 98.97, "RPBE": 99.08, "PBEsol": 99.16}}, "clean_face's_work_function_eV": {"r²SCAN": 3.76, "RPBE": 3.66, "PBEsol": 3.84}, "work_function_with_the_species_in_r²SCAN_eV": 3.73}, "lines": [{"line": "P 2p3/2", "atom": "P1", "which_is": "P in PH2, bonded to 2 H, and to Si and Ti of the surface", "atoms_like_it_with_itself": 1, "bond_lengths_ang": {"H": [1.42, 1.42], "surface Si": [2.29], "surface Ti": [2.55]}, "height_over_the_clean_face's_outermost_heavy_atom_ang": 1.9, "binding_energy_eV": {"r²SCAN": 129.81, "RPBE": 129.81, "PBEsol": 129.83}, "shifts": [{"from": "free PH3's P bonded to 3 H", "eV": {"r²SCAN": -3.47, "RPBE": -3.57, "PBEsol": -3.36}, "initial-state_part_in_r²SCAN_eV": 0.28, "final-state_part_in_r²SCAN_eV": -3.75}], "in_r²SCAN": {"bader_charge_without_and_with_the_hole_e": [0.3, -0.37], "species'_gain_of_bader_electrons_with_the_hole": 0.71, "correction_for_the_hole's_images_already_included_eV": -0.01}}, {"line": "Ti 2p3/2", "atom": "Ti2", "which_is": "surface Ti bonded to H and 8 Si, and to P of the species", "atoms_like_it_with_itself": 1, "bond_lengths_ang": {"H": [1.99], "Si": "2.58 to 3.06", "species P": [2.55]}, "height_over_the_clean_face's_outermost_heavy_atom_ang": 0.0, "binding_energy_eV": {"r²SCAN": 453.85, "RPBE": 453.85, "PBEsol": 453.81}, "shifts": [{"from": "the substrate's own line", "eV": {"r²SCAN": 0.5, "RPBE": 0.46, "PBEsol": 0.45}, "initial-state_part_in_r²SCAN_eV": 0.81, "final-state_part_in_r²SCAN_eV": -0.31}], "in_r²SCAN": {"bader_charge_without_and_with_the_hole_e": [1.31, 0.9], "correction_for_the_hole's_images_already_included_eV": 0.0}}, {"line": "Si 2p3/2", "atom": "Si3", "which_is": "surface Si bonded to Si and 4 Ti, and to P of the species", "atoms_like_it_with_itself": 1, "bond_lengths_ang": {"Si": [2.55], "Ti": [2.65, 2.68, 2.71, 3.06], "species P": [2.29]}, "height_over_the_clean_face's_outermost_heavy_atom_ang": 0.1, "binding_energy_eV": {"r²SCAN": 99.38, "RPBE": 99.46, "PBEsol": 99.56}, "shifts": [{"from": "the substrate's own line", "eV": {"r²SCAN": 0.4, "RPBE": 0.38, "PBEsol": 0.4}, "initial-state_part_in_r²SCAN_eV": 0.46, "final-state_part_in_r²SCAN_eV": -0.06}], "in_r²SCAN": {"bader_charge_without_and_with_the_hole_e": [-0.06, -0.77], "correction_for_the_hole's_images_already_included_eV": 0.0}}, {"line": "Si 2p3/2", "atom": "Si4", "which_is": "surface Si bonded to H, 2 Si and 4 Ti", "atoms_like_it_with_itself": 1, "bond_lengths_ang": {"H": [1.64], "Si": [2.53, 2.56], "Ti": [2.61, 2.62, 2.64, 2.95]}, "height_over_the_clean_face's_outermost_heavy_atom_ang": 0.0, "binding_energy_eV": {"r²SCAN": 99.45, "RPBE": 99.51, "PBEsol": 99.6}, "shifts": [{"from": "the substrate's own line", "eV": {"r²SCAN": 0.48, "RPBE": 0.44, "PBEsol": 0.44}, "initial-state_part_in_r²SCAN_eV": 0.54, "final-state_part_in_r²SCAN_eV": -0.06}], "in_r²SCAN": {"bader_charge_without_and_with_the_hole_e": [-0.04, -0.71], "correction_for_the_hole's_images_already_included_eV": 0.0}}], "agreement_of_the_functionals": {"shifts_whose_sign_they_agree_on": 4, "shifts_whose_sign_they_disagree_on": 0, "their_mean_span": "0.08 eV, or 7% of the shifts' mean size"}, "clean_face's_top_atoms'_binding_energies_in_r²SCAN_eV": ["Si bonded to 2 Si and 4 Ti, 0.1 Å deep: 99.04", "Ti bonded to 8 Si, 0.1 Å deep: 453.74", "Ti bonded to 10 Si, 2.2 Å deep: 453.35", "Ti bonded to 10 Si, 2.1 Å deep: 453.68", "Si bonded to 2 Si and 5 Ti, 2.2 Å deep: 99.11"], "structure": {"about": "In Å, with z along the outward normal. The atoms with lines are numbered, and the rest of the species and the slab's nearest atoms follow.", "cell_ang": [[12.547, 0.0, 0.0], [-1.763, 12.492, 0.0], [0.0, 0.0, 20.0]], "atoms": ["P1 0.00 0.00 0.00", "Ti2 -1.69 0.17 -1.90", "Si3 1.32 -0.39 -1.83", "Si4 -4.22 0.85 -1.93", "H 0.17 -1.12 0.85", "H 0.43 1.02 0.89", "H -3.27 0.34 -0.70", "Si -4.69 1.98 -4.15", "Si 3.79 -1.03 -1.90", "Si -6.79 0.96 -1.98", "Si -2.07 1.51 -4.08", "Ti -3.82 -0.63 -4.05", "Si -1.12 -1.14 -4.10", "Si 1.50 -1.66 -4.13", "Ti -5.19 3.30 -2.04", "Ti 0.69 0.91 -4.06", "Si -2.57 2.95 -1.93", "Si -0.72 -2.31 -2.00", "Ti 1.91 -2.99 -2.03", "Ti 3.05 1.69 -2.04", "Si 0.02 2.30 -2.05", "Si -3.29 -2.14 -2.04", "Ti -6.02 -1.50 -2.01", "Si 3.43 0.34 -4.11", "Si -6.51 -0.15 -4.13"]}, "run_times": ["the ground state of a slab in VASP, in PBEsol and then RPBE and then r²SCAN (100 atoms): 3,074 s on 16 vCPUs (AMD EPYC).", "a core hole of a slab in VASP, in PBEsol and then RPBE and then r²SCAN, 4 runs (100 atoms): 2,020 to 4,238 s each on 16 vCPUs (AMD EPYC, Intel Xeon)."]}